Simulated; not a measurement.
{"formula": "LaScZn2Al2", "space_group": "P-3m1", "property": "plasma frequency and Fermi velocity", "method": {"name": "r²SCAN", "program": "The DFT code and BoltzTraP2 26.3.1", "known_error": "In our tests on 28 metals, its plasma frequencies missed the measured ones by 13% in the median and were mostly too high, most of all in the magnets Fe and FeSn, at 1.7 and 2.6 times the measured."}, "notes": ["BoltzTraP2 interpolated the bands from 523 irreducible k-points. The sums over the Fermi surface are at 300 K, without spin–orbit coupling. The plasma frequency is Drude's, unscreened. All electrons are taken to have one mean free path λ, which isn't calculated. Correlations that make electrons heavier are left out.", "These are the figures of the magnetic order that is given, and can change much with that order."], "caution": "The crystal's structure or ground state is in some doubt; see the notes after the results.", "values": {"plasma_frequency_eV": 3.79, "rms_fermi_velocity_1e5_m_per_s": 4.68, "resistivity_times_mean_free_path_1e-16_ohm_m2": 17.2, "lowest_plasma_frequency_eV": 2.31, "highest_plasma_frequency_eV": 4.35, "resistivity_times_mean_free_path_along_best_axis_1e-16_ohm_m2": 13.7, "resistivity_times_mean_free_path_along_worst_axis_1e-16_ohm_m2": 36.3, "spin_polarisation_of_current_percent": -12}, "structure": {"cell": {"a": 4.418, "c": 7.394}, "sites": [["La", "1a", 0, 0, 0], ["Sc", "1b", 0, 0, 0.5], ["Zn", "2d", "1/3", "2/3", 0.3056], ["Al", "2d", "1/3", "2/3", 0.7067]], "relaxed_in": "r²SCAN", "starting_structure": "a calculated one from the Alexandria database"}, "ground_state": {"method": "r²SCAN", "program": "dft", "energy_above_hull_meV_per_atom": 0, "magnetic_order": "ferromagnetic", "kind_of_order_is_decided_in_this_method": false}, "notes_on_the_results": {"notes": ["The plasma frequency is 4.35 eV in the ab plane and 2.31 along c, with a root mean square of 3.79.", "The resistivity times λ is 13.7 × 10⁻¹⁶ Ω m² in the ab plane and 36.3 along c, with a harmonic mean of 17.2.", "The mean plasma frequency is 2.52 eV for the majority spin and 2.84 eV for the minority spin, which add in squares. In these sums the two spins have 0.21 and 0.32 states per eV and atom, with root-mean-square velocities of 4.95 and 4.49 × 10⁵ m/s. With one relaxation time, the current's spin polarisation is 12%, in favour of the minority spin.", "The remaining notes are on the crystal's structure and ground state.", "DFT often gives a metal weak moments that the real one lacks, so this one's may not be real."]}, "run_times": {"this_property": ["r²SCAN single point with band energies, 5 runs (6 atoms, 847 k-points, spin-polarised): from 13 s (bands at 82 k-points) to 19 s (bands at 320 k-points) on 16 vCPUs (AMD EPYC), summing to 83 s.", "BoltzTraP2, band interpolation and Boltzmann transport, 3 runs (6 atoms, 9 bands): from 6 s (82 irreducible k-points) to 8 s (523 irreducible k-points) on 4 vCPUs (Intel Xeon), summing to 20 s.", "Together these used 23 vCPU-minutes."]}}